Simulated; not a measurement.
{"formula": "Y3Au", "space_group": "Cmcm", "property": "electric field gradients and quadrupole couplings", "method": {"name": "r²SCAN", "program": "dft", "known_error": "These runs use the DFT code's usual PAW data, as the ground state did."}, "notes": ["The gradients are for atoms at rest. Vzz is the tensor's principal value of largest size. A coupling is the size of eQVzz/h, for the isotope's tabulated quadrupole moment Q (Stone, IAEA, INDC(NDS)-0833, 2021). A site's number counts its element's sites in the structure's order.", "Spin–orbit coupling is left out, which can move the gradients at and beside Au. In our tests it moved some heavy elements' by next to nothing, and Bi's in Bi₂Se₃ by over half.", "The gradients are those of the magnetic state, whose order, uneven filling of the orbitals or slight distortion can give a site a gradient or an asymmetry that the structure's symmetry forbids. Where it makes a site's atoms differ, the largest is given. An NQR line leaves out the hyperfine field of that order, which would split it.", "The remaining notes are on the crystal's structure and ground state.", "r²SCAN can give a metal moments that are too large, or that the real one lacks, and can choose the wrong order."], "caution": "Some of these results are doubtful; see the notes after them.", "values": {"sites": {"Y1": {"Vzz_1e21_V_per_m2": 2.61, "asymmetry": 0.43}, "Y2": {"Vzz_1e21_V_per_m2": -2.38, "asymmetry": 0.51}, "Au": {"Vzz_1e21_V_per_m2": 33.6, "asymmetry": 0.24, "Vzz_axis": "along a", "isotope": "197Au", "quadrupole_coupling_size_MHz": 445, "highest_NQR_line_MHz": 225}}}, "structure": {"cell": {"a": 3.763, "b": 12.571, "c": 9.78}, "sites": [["Y", "4c", 0, 0.0697, 0.25], ["Y", "8f", 0, 0.3625, 0.0605], ["Au", "4c", 0, 0.7551, 0.25]], "relaxed_in": "r²SCAN", "starting_structure": "a calculated one from the Alexandria database"}, "ground_state": {"method": "r²SCAN", "program": "dft", "energy_above_hull_meV_per_atom": 44, "magnetic_order": "ferromagnetic"}, "notes_on_the_results": {"notes": ["By Löwdin's projections in the DFT code, Au's d orbitals hold 9.53 electrons, and dxy + dx²−y² − (dxz + dyz)/2 − dz² is −0.01, with z along the axis of Vzz. These counts move charge from anions to cations, so they compare only between sites with like neighbours, and to about 0.03 electron. A positive imbalance makes Vzz more positive, but uneven p orbitals, which aren't counted, often outweigh it.", "The gradient at Au is less sure than the known error says. Those of linear gold(I) were 11 to 38% too small, and those of square-planar gold(III) up to 1.9 mm/s off, most of all where the measured one is near zero.", "At Y1 and Y2, a coarser mesh of k-points may change the gradient by up to a quarter, or by 0.04 × 10²¹ V/m² where it is small.", "The remaining notes are on the crystal's structure and ground state.", "Another structure of this formula, one from Alexandria in space group Pnma, lies 20 meV per atom below the crystal."]}, "run_times": {"this_property": ["r²SCAN single point with electric field gradients (8 atoms, 1,800 k-points, spin-polarised): 2.1 min on 16 vCPUs (Intel Xeon).", "r²SCAN single point with electric field gradients on a coarser k-mesh as a check (8 atoms, 864 k-points, spin-polarised): 1.9 min on 16 vCPUs (Intel Xeon).", "r²SCAN single point (8 atoms, 432 k-points, spin-polarised): 51 s on 16 vCPUs (Intel Xeon).", "Together these used 77 vCPU-minutes."]}}